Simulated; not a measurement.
{"formula": "Cu3Sn", "space_group": "P6_3/mmc", "property": "lattice thermal conductivity", "of": {"temperature_K": 300}, "method": {"name": "the phonons' Boltzmann equation with three-phonon, four-phonon and isotope scattering but none by electrons, and wave-like tunnelling between branches, on forces from r²SCAN", "program": "The DFT code, phono3py 4.13 and FourPhonon 1.3, with our own scripts for the force constants", "known_error": "In our test on six metals, against the lattice's part in published calculations that have the electrons' scattering, three came within 15% and three were about 2 to 4 times too high, and four carbides and nitrides that we checked for their high values were 4 to 9 times too high."}, "notes": ["The conductivity is a mean over directions, for the perfect lattice as it is at 0 K, whether or not that survives to this temperature.", "The force constants were fitted to the forces in 78 randomly displaced supercells, without the long-range forces of Born charges, which need a gap.", "In r²SCAN the crystal has no gap, or one of under 0.1 eV. Heat that electrons carry, which is most of a good metal's, is left out, and so is their scattering of phonons. In our test, InAs, InSb and black phosphorus, whose calculated gaps are under 0.1 eV, came within 13% of their measured conductivities. Cu, TiC and θ-TaN came within 15% of the lattice's part in published calculations that have that scattering, but W was 4 times as high. Al was about 2 to 3.5 times as high as published even without it. TiN, HfN, TaC and NbC, which were checked for their high values, were 4 to 9 times as high as published lattice parts.", "The strongest bonds set the cubic forces' share, which says little of a loosely held atom.", "The carriers' medians are weighted by the heat that each mode carries, and that of the free path needn't be the product of the other two. These medians follow whichever modes still carry the heat, so more scattering can raise them.", "Branches are counted from the lowest at each wavevector.", "The phonons' mesh has 1,573 wavevectors, and a listed mode's share of the heat is that of all its equivalent wavevectors together. The modes nearest Γ also stand for the longer waves that the mesh misses, so their shares, and those of the lowest frequencies, depend on the mesh.", "Tunnelling between branches is in the conductivity, and is left out of the shares of the heat and of the medians. Tunnelling isn't calculated again for any figure in grains, with one isotope or without four-phonon scattering.", "The grains' walls are taken to scatter every phonon.", "The heat capacity and the diffusivity too are the vibrations' alone.", "The supercells' electrons are smeared by 0.2 eV, which weakens any anomaly that comes from the Fermi surface.", "Wavevectors q are in the reciprocal axes of the conventional cell.", "The values leave out spin–orbit coupling.", "The remaining notes are on the crystal's structure and ground state.", "r²SCAN puts grey tin, the reference for Sn, about 0.1 eV per atom too far below white tin, the metal (against the real difference in Mehl et al., arXiv:2010.07168). So a metal's formation energy can be about 0.1 eV too high for each Sn atom, as our fit to measured intermetallics also finds, with a wide scatter. That changes its energy above the hull only where elemental Sn is a competing phase."], "caution": "Some of these results are doubtful; see the notes after them.", "values": {"conductivity_W_per_m_K": 1.9, "conductivity_by_axis_W_per_m_K": {"a": 1.5, "b": 1.5, "c": 2.8}, "isotopically_pure_conductivity_W_per_m_K": 1.9, "conductivity_in_100_nm_grains_W_per_m_K": 1.6, "lattice_thermal_diffusivity_mm2_per_s": 0.68, "isochoric_heat_capacity_MJ_per_m3_K": 2.84, "heat_carriers": {"median_free_path_nm": 9.5, "median_speed_km_per_s": 2.1, "median_lifetime_ps": 4.3, "percent_of_heat_capacity_that_carries_half_the_heat": 0.79}, "frequency_below_which_heat_is_carried_cm-1": {"50%": 51, "90%": 147}, "percent_of_heat_by_frequency_cm-1": {"0 to 20": 14, "20 to 40": 22, "40 to 60": 22, "60 to 80": 10, "80 to 100": 6, "100 to 120": 6, "120 to 140": 8, "140 to 160": 6, "160 to 180": 3, "over 180": 3}, "percent_of_heat_by_branch": {"1": 15, "2": 21, "3": 32, "4": 2, "5": 2, "6": 2, "7 to 24": 26}, "modes_that_carry_the_most_heat": [{"branch": 3, "at": "q = (1/11, 0, 1/13)", "equivalent_wavevectors": 12, "frequency_cm-1": 41, "speed_km_per_s": 4.6, "lifetime_ps": 13, "percent_of_heat": 7.5}, {"branch": 3, "at": "q = (1/11, 0, 0)", "equivalent_wavevectors": 6, "frequency_cm-1": 27, "speed_km_per_s": 4.1, "lifetime_ps": 25, "percent_of_heat": 6.6}, {"branch": 3, "at": "q = (0, 0, 1/13)", "equivalent_wavevectors": 2, "frequency_cm-1": 30, "speed_km_per_s": 4.9, "lifetime_ps": 30, "percent_of_heat": 4.0}, {"branch": 2, "at": "q = (1/11, 0, 0)", "equivalent_wavevectors": 6, "frequency_cm-1": 16, "speed_km_per_s": 2.4, "lifetime_ps": 34, "percent_of_heat": 3.2}, {"branch": 2, "at": "q = (1/11, 0, 1/13)", "equivalent_wavevectors": 12, "frequency_cm-1": 20, "speed_km_per_s": 2.1, "lifetime_ps": 25, "percent_of_heat": 3.1}, {"branch": 1, "at": "q = (1/11, 0, 1/13)", "equivalent_wavevectors": 12, "frequency_cm-1": 20, "speed_km_per_s": 2.2, "lifetime_ps": 21, "percent_of_heat": 2.9}, {"branch": 1, "at": "q = (1/11, 0, 0)", "equivalent_wavevectors": 6, "frequency_cm-1": 12, "speed_km_per_s": 1.9, "lifetime_ps": 39, "percent_of_heat": 2.2}, {"branch": 3, "at": "q = (1/11, 1/11, 1/13)", "equivalent_wavevectors": 12, "frequency_cm-1": 54, "speed_km_per_s": 4.0, "lifetime_ps": 6.0, "percent_of_heat": 2.1}], "heat_capacity_weighted_anharmonic_linewidth_percent_of_frequency": 5.7, "cubic_forces_at_classical_thermal_displacements_percent_of_harmonic": 23, "four_phonon_percent_of_heat_carrying_phonons_scattering": 14, "tunnelling_percent_of_conductivity": 17}, "measured": ["Measured on Cu3Sn (ε, orthorhombic, Cmcm): thermal conductivity 0.704 W/(cm K).", "Measured on Cu3Sn (phase not stated): thermal conductivity 70.4 W/(m K).", "Measured on Cu3Sn (ε): thermal conductivity 70.4 W/(m K) (298 K)."], "structure": {"cell": {"a": 5.512, "c": 4.27}, "sites": [["Cu", "6h", 0.8446, 0.6892, 0.25], ["Sn", "2c", "1/3", "2/3", 0.25]], "relaxed_in": "r²SCAN", "starting_structure": "a calculated one from the Materials Project"}, "ground_state": {"method": "r²SCAN", "program": "dft", "energy_above_hull_meV_per_atom": 26, "magnetic_order": "none"}, "notes_on_the_results": {"notes": ["The conductivity would be 14% higher without four-phonon scattering, and unchanged in the relaxation-time approximation.", "Our own correction for the longest sound waves, which phono3py's mesh samples poorly, gives 11% of the conductivity.", "At 300 K its phonons are strongly damped. Heat then also shifts their frequencies, which is left out, and can change the value by a third or more.", "A separate calculation of its harmonic spectrum, by frozen waves, found no imaginary mode at its own wavevectors."]}, "run_times": {"this_property": ["Drawing of randomly displaced supercells: 1 s on 4 vCPUs (Intel Xeon).", "r²SCAN single point, 82 runs: from 18 s (24 atoms, 60 k-points) to 73 s (40 atoms, 80 k-points) on 16 vCPUs (AMD EPYC), summing to 42 min.", "phono3py and FourPhonon, phonon Boltzmann transport with three-phonon scattering and randomly sampled four-phonon processes, after a fit of force constants to given forces (8 atoms, 1,573 three-phonon q-points): 4.2 min on 16 vCPUs (AMD EPYC).", "Together these used 12 vCPU-hours."]}}